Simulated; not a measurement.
{"reaction": "V(NtBu)(OiPr)3 → V(NtBu)H(OiPr)2 + Me2CO", "what": "β-Hydride elimination from OiPr in (tert-butylimido)triisopropoxovanadium, in the gas", "ligands": {"NtBu": "tert-butylimido", "OiPr": "isopropoxo"}, "about": "Each species is calculated as one uncharged molecule in vacuum, in its lowest form found, whatever its form in a real solid, liquid or vapour. Molecules are chosen to fill series, and some have never been made.", "series": ["β-Hydride elimination from OiPr in M(NtBu)(OiPr)3, in the gas", "β-Hydride elimination from X in V(NtBu)X3, in the gas"], "method": {"program": "The DFT code, in Gaussian basis sets, with all electrons and scalar relativity (X2C).", "structures": "Shapes, conformers and spins were searched with the learned potential OrbMol-v2. The lowest few of each spin were then relaxed in PBE0-D3(BJ), which also gave the harmonic vibrations. That used x2c-TZVPPall on C and H, and the energies' basis on other atoms.", "energies": "Single points on those structures, each with a search for lower electronic states, in x2c-TZVPPall (quadruple zeta from K on) with added diffuse functions, and with no counterpoise correction. Open shells are unrestricted, and so is a singlet where that lowers it. Each species has the spin that is lowest in ωB97M-V, which is the main method. ωB97M(2) is a double hybrid.", "thermal_terms": "An ideal gas at 1 bar, of rigid rotors with PBE0-D3(BJ)'s unscaled harmonic vibrations. The entropy of modes under about 100 cm⁻¹ is damped by Grimme's formula. Only one conformer counts, so entropies and free energies of floppy molecules are rough. All the methods share these terms, and the spin–orbit shift.", "charges_and_bond_orders": "Intrinsic charges and spin populations come from the DFT code's own form of intrinsic atomic orbitals, and bond orders are Wiberg–Mayer indices in similar orbitals.", "spin_orbit_coupling": "Only degenerate radicals' first-order lowering is counted, from their PBE0 orbitals, or for a free atom from the DFT code's built-in PBE atom."}, "check_against_measurements": "This kind of step is unchecked, as the check had no such case. On 16 measured enthalpies of reductive elimination (of H2, CH4, SiH4 or a halogen, mostly from groups 13 and 14), ωB97M-V is off by a mean of 11 kJ/mol (3.7%), and passes the marks that were set beforehand.", "check_of_the_search": "Of 139 random reactions that were searched again, with 2.5 times the effort and other random starts, 0 of 263 species and 2 of 32 saddles came out over 4 kJ/mol lower. The largest fall in a barrier was 41 kJ/mol (13%). The reaction enthalpies moved by a mean of 0.1 kJ/mol (0.04%). That leaves out 1 whose repeat hadn't ended.", "products_less_reactants": {"enthalpy_at_298_K_kJ_per_mol": {"ωB97M-V": 161.3, "PBE0-D3(BJ)": 175.5, "r²SCAN-D4": 183.8, "ωB97M(2)": 177.1}, "agreement": "The 4 values agree on its sign. They span 23 kJ/mol, or 14% of ωB97M-V's.", "its_parts_kJ_per_mol": {"ωB97M-V electronic energy": 179.3, "spin–orbit shift": 0.0, "PBE0-D3(BJ) zero-point energy": -19.8, "heating to 298 K": 1.7}, "PBE0-D3(BJ)_entropy_at_298_K_J_per_mol_K": 203, "ωB97M-V_Gibbs_energy_at_1_bar_kJ_per_mol": {"298 K": 101, "500 K": 58, "700 K": 16}, "D3(BJ)_dispersion's_part_of_PBE0's_value_kJ_per_mol": 18.0}, "barrier": {"path": "One step, in the reactant's spin, in which a hydrogen moves from the ligand's β carbon to the centre, through a four-membered ring. No other mechanism was searched, and one may be faster.", "search": "It's the lowest found in 48 tries with the learned potential OrbMol-v2, refined in PBE0-D3(BJ). Only the potential's own saddle, which lies close by, was followed downhill to both sides.", "check_against_measurements": "This reaction counts as unchecked, as the check had too few cases like it. A check on 9 measured activation energies (of β-hydride elimination from alkyls of B, Al and Ga, and of the decay of SiH4, Si2H6 and GeH4) missed its marks, as only 5 gave a saddle in PBE0. With ωB97M-V added for such saddles, 9 of the same cases give one, and ωB97M-V is off by a mean of 10 kJ/mol (6.3%), and most on Si2H6, whose saddle lies under its products. Its changes between like molecules are 83% off, and too few are clear for a verdict.", "from_the_separate_reactants_to_the_saddle_without_tunnelling": {"enthalpy_at_298_K_kJ_per_mol": {"ωB97M-V": 176.8, "PBE0-D3(BJ)": 184.6, "r²SCAN-D4": 179.3, "ωB97M(2)": 172.9}, "agreement": "The 4 values agree on its sign. They span 12 kJ/mol, or 7% of ωB97M-V's.", "its_parts_kJ_per_mol": {"ωB97M-V electronic energy": 192.9, "spin–orbit shift": 0.0, "PBE0-D3(BJ) zero-point energy": -15.6, "heating to 298 K": -0.5}, "PBE0-D3(BJ)_entropy_at_298_K_J_per_mol_K": 6, "ωB97M-V_Gibbs_energy_at_1_bar_kJ_per_mol": {"298 K": 175, "500 K": 173, "700 K": 171}, "D3(BJ)_dispersion's_part_of_PBE0's_value_kJ_per_mol": -1.5}, "saddle_in_PBE0-D3(BJ)": {"imaginary_wavenumber_cm⁻¹": 202, "breaking": [{"bond": "C–H", "length_Å": 1.868, "order": 0.18}, {"bond": "V–O", "length_Å": 2.194, "order": 0.23}], "forming": [{"bond": "V–H", "length_Å": 1.669, "order": 0.58}], "moving_hydrogen's_intrinsic_charge_e": -0.21, "centre's_intrinsic_charge_e": 1.23, "atoms_Å": "V 0.000 0.000 0.000; C -1.697 -2.833 -1.740; C -2.332 -1.679 -0.965; C -3.128 -0.785 -1.915; C -3.240 -2.220 0.140; N -1.296 -0.905 -0.357; H -2.468 -3.437 -2.224; H -1.123 -3.474 -1.069; H -1.024 -2.446 -2.505; H -2.472 -0.371 -2.681; H -3.583 0.043 -1.369; H -3.920 -1.356 -2.404; H -4.046 -2.816 -0.292; H -3.682 -1.399 0.708; H -2.673 -2.847 0.828; C -2.083 2.363 2.319; C -2.032 1.896 0.878; C -2.485 2.969 -0.093; O -0.716 1.521 0.562; H -3.101 2.642 2.601; H -1.433 3.230 2.457; H -1.742 1.571 2.988; H -2.681 1.017 0.765; H -1.836 3.843 -0.016; H -2.442 2.595 -1.118; H -3.510 3.278 0.120; C 2.815 -0.116 -1.993; C 1.908 0.948 -1.436; C 1.441 2.015 -2.388; O 1.860 1.144 -0.209; H 3.793 0.350 -2.158; H 2.934 -0.922 -1.271; H 2.459 -0.502 -2.946; H 0.364 -0.086 -1.627; H 1.103 1.599 -3.337; H 2.299 2.665 -2.588; H 0.655 2.609 -1.928; C -0.255 -1.858 3.003; C 0.566 -2.214 1.779; C 1.827 -2.976 2.137; O 0.934 -1.045 1.092; H -1.159 -1.322 2.708; H -0.549 -2.756 3.551; H 0.326 -1.217 3.670; H -0.049 -2.833 1.111; H 1.582 -3.910 2.647; H 2.400 -3.210 1.239; H 2.456 -2.374 2.797"}}, "rates": {"method": "Transition-state theory for this one path, with no tunnelling or recrossing. It's capped where the step or its reverse would outrun the collisions of hard spheres 5 Å across. It's the forward rate alone, in the high-pressure limit, so a small molecule at a reactor's pressure can be far slower, and a surface far faster. The rates aren't checked against measurements, and an error of 10 kJ/mol changes one 8-fold at 300 °C. The methods share their entropies, whose error can be tenfold too, and isn't in the spread.", "200 °C": {"log10_of_the_rate_per_s": {"ωB97M-V": -6.1, "PBE0-D3(BJ)": -7.0, "r²SCAN-D4": -6.4, "ωB97M(2)": -5.7}, "spread_across_methods_in_powers_of_ten": 1.3, "in_ωB97M-V": {"set_by": "the saddle", "ΔH_kJ_per_mol": 177, "log10_of_the_prefactor_of_exp(−ΔH/RT)_per_s": 13.4}}, "300 °C": {"log10_of_the_rate_per_s": {"ωB97M-V": -2.6, "PBE0-D3(BJ)": -3.3, "r²SCAN-D4": -2.8, "ωB97M(2)": -2.3}, "spread_across_methods_in_powers_of_ten": 1.1, "in_ωB97M-V": {"set_by": "the saddle", "ΔH_kJ_per_mol": 177, "log10_of_the_prefactor_of_exp(−ΔH/RT)_per_s": 13.5}}, "400 °C": {"log10_of_the_rate_per_s": {"ωB97M-V": -0.1, "PBE0-D3(BJ)": -0.7, "r²SCAN-D4": -0.3, "ωB97M(2)": 0.2}, "spread_across_methods_in_powers_of_ten": 0.9, "in_ωB97M-V": {"set_by": "the saddle", "ΔH_kJ_per_mol": 177, "log10_of_the_prefactor_of_exp(−ΔH/RT)_per_s": 13.6}}}, "species": [{"species": "V(NtBu)(OiPr)3", "name": "(tert-butylimido)triisopropoxovanadium", "formula": "C13H30NO3V", "spin": "singlet", "starts_relaxed": {"by the learned potential": 52, "by DFT, until clearly higher": 2}, "in_PBE0-D3(BJ)": {"bonds_to_the_centre": [{"ligand": "NtBu", "count": 1, "distances_Å": {"V–N": 1.615}, "bond_order": 2.07, "relaxed_force_constant_N_per_m": 753, "ligand's_intrinsic_charge_e": -0.31}, {"ligand": "OiPr", "count": 3, "distances_Å": {"V–O": 1.766}, "bond_order": 0.91, "relaxed_force_constant_N_per_m": 376, "ligand's_intrinsic_charge_e": -0.36}], "angles_degrees": {"N–V–O": [109], "O–V–O": [110]}, "centre's_charge_e": {"intrinsic": 1.38, "Bader": 2.19}, "dipole_moment_D": 3.12, "highest_filled_level_eV": -7.32, "orbital_gap_eV": 6.42, "zero_point_energy_kJ_per_mol": 1108.7, "entropy_at_298_K_J_per_mol_K": 684, "strongest_harmonic_infrared_bands_[cm⁻¹,km/mol]": [[675, 324], [1031, 667], [1161, 576], [1331, 208], [3129, 217]], "atoms_Å": "V 0.000 0.000 0.000; C -2.085 -1.033 -3.035; C -2.094 -1.536 -1.592; C -3.467 -1.298 -0.963; C -1.751 -3.025 -1.554; N -1.111 -0.814 -0.843; H -2.844 -1.554 -3.622; H -1.111 -1.207 -3.495; H -2.296 0.037 -3.067; H -3.724 -0.239 -0.994; H -3.472 -1.625 0.078; H -4.233 -1.857 -1.505; H -2.477 -3.595 -2.138; H -1.766 -3.395 -0.528; H -0.758 -3.199 -1.970; C -2.219 2.686 2.179; C -2.108 1.831 0.933; C -2.426 2.609 -0.329; O -0.800 1.316 0.863; H -3.234 3.073 2.291; H -1.529 3.530 2.118; H -1.969 2.102 3.065; H -2.808 0.989 1.017; H -1.735 3.448 -0.437; H -2.326 1.968 -1.206; H -3.445 3.000 -0.298; C 2.004 -0.818 -2.843; C 1.446 0.550 -2.505; C 2.390 1.669 -2.899; O 1.203 0.643 -1.122; H 2.948 -0.979 -2.318; H 1.305 -1.599 -2.538; H 2.182 -0.911 -3.917; H 0.494 0.687 -3.033; H 2.574 1.656 -3.975; H 3.344 1.555 -2.381; H 1.966 2.637 -2.629; C -0.673 -2.576 2.380; C 0.576 -2.448 1.529; C 1.819 -2.911 2.261; O 0.762 -1.107 1.145; H -1.547 -2.226 1.827; H -0.840 -3.614 2.673; H -0.574 -1.970 3.283; H 0.451 -3.054 0.622; H 1.731 -3.962 2.543; H 2.699 -2.793 1.628; H 1.965 -2.318 3.166"}}, {"species": "V(NtBu)H(OiPr)2", "name": "(tert-butylimido)hydridodiisopropoxovanadium", "formula": "C10H24NO2V", "spin": "singlet", "starts_relaxed": {"by the learned potential": 48, "by DFT, until clearly higher": 2}, "in_PBE0-D3(BJ)": {"bonds_to_the_centre": [{"ligand": "NtBu", "count": 1, "distances_Å": {"V–N": 1.611}, "bond_order": 2.07, "relaxed_force_constant_N_per_m": 757, "ligand's_intrinsic_charge_e": -0.29}, {"ligand": "H", "count": 1, "distances_Å": {"V–H": 1.624}, "bond_order": 0.81, "relaxed_force_constant_N_per_m": 196, "ligand's_intrinsic_charge_e": -0.25}, {"ligand": "OiPr", "count": 2, "distances_Å": {"V–O": 1.748}, "bond_order": 0.97, "relaxed_force_constant_N_per_m": 406, "ligand's_intrinsic_charge_e": -0.33}], "angles_degrees": {"H–V–N": [96], "H–V–O": [108], "N–V–O": [112, 115], "O–V–O": [117]}, "centre's_charge_e": {"intrinsic": 1.2, "Bader": 2.01}, "dipole_moment_D": 2.62, "highest_filled_level_eV": -7.31, "orbital_gap_eV": 6.04, "zero_point_energy_kJ_per_mol": 869.4, "entropy_at_298_K_J_per_mol_K": 591, "strongest_harmonic_infrared_bands_[cm⁻¹,km/mol]": [[1042, 266], [1163, 355], [1339, 201], [1863, 192], [3136, 150]], "atoms_Å": "V 0.000 0.000 0.000; C -0.553 -2.983 2.315; C 0.636 -2.608 1.432; C 1.877 -2.370 2.291; C 0.907 -3.712 0.411; N 0.317 -1.399 0.733; H -0.763 -2.183 3.025; H -0.337 -3.899 2.869; H -1.445 -3.144 1.709; H 2.132 -3.271 2.852; H 1.696 -1.559 2.998; H 2.728 -2.099 1.665; H 1.729 -3.430 -0.249; H 0.022 -3.897 -0.200; H 1.174 -4.639 0.920; H -0.892 0.622 1.205; C 3.354 2.347 0.162; C 2.798 0.939 0.200; C 3.532 0.000 -0.737; O 1.434 0.987 -0.157; H 4.402 2.353 0.471; H 2.791 2.998 0.831; H 3.288 2.751 -0.850; H 2.871 0.551 1.224; H 3.461 0.362 -1.764; H 4.587 -0.068 -0.464; H 3.096 -0.999 -0.691; C -2.608 -1.940 -1.366; C -1.690 -1.083 -2.214; C -0.681 -1.906 -2.990; O -1.015 -0.137 -1.418; H -3.307 -1.316 -0.809; H -2.021 -2.520 -0.651; H -3.177 -2.629 -1.993; H -2.296 -0.504 -2.922; H -0.061 -2.483 -2.300; H -1.187 -2.599 -3.665; H -0.032 -1.258 -3.580"}}, {"species": "Me2CO", "name": "acetone", "formula": "C3H6O", "smiles": "CC(C)=O", "spin": "singlet"}], "run_times": ["search over shapes, conformers and spins, with the learned potential OrbMol-v2, 3 runs (10 to 48 atoms): 17 to 608 s each on 4 vCPUs (AMD EPYC, Intel Xeon).", "PBE0-D3(BJ) relaxations and vibrations, in the DFT code (48 atoms): 787 s on 32 vCPUs (AMD EPYC).", "single points in four functionals, with PBE0's charges and bond orders, in the DFT code, 2 runs (48 atoms): 229 to 341 s each on 32 vCPUs (AMD EPYC).", "PBE0-D3(BJ) relaxations and vibrations, in the DFT code (38 atoms): 625 s on 16 vCPUs (AMD EPYC).", "single points in four functionals, with PBE0's charges and bond orders, in the DFT code (38 atoms): 822 s on 16 vCPUs (Intel Xeon).", "PBE0-D3(BJ) relaxations and vibrations, in the DFT code (10 atoms): 15 s on 4 vCPUs (AMD EPYC).", "single points in four functionals, with PBE0's charges and bond orders, in the DFT code (10 atoms): 29 s on 4 vCPUs (AMD EPYC).", "search for the saddle point, with the learned potential OrbMol-v2 (48 atoms): 1,955 s on 4 vCPUs (Intel Xeon).", "PBE0-D3(BJ) saddle search and vibrations, in the DFT code (48 atoms): 287 s on 32 vCPUs (AMD EPYC)."]}